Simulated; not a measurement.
{"formula": "ThNF", "space_group": "R-3m", "property": "band gap under pressure", "method": {"name": "r²SCAN, from cells of slightly less and more volume with the shape and atoms relaxed, at 0 K", "program": "dft", "known_error": "In our tests of r²SCAN on nine mostly stiff crystals without moments, the gap's dE/d ln V was on average 1.0 eV from the measured one and its dE/dP 7 meV per GPa, though a soft crystal's error per GPa can be many times that."}, "notes": ["The slopes leave out spin–orbit coupling, which can change them.", "The remaining notes are on the crystal's structure and ground state.", "The gap in r²SCAN is typically 20 to 30% too narrow, by our tests."], "caution": "Some of these results are doubtful; see the notes after them.", "structure": {"cell": {"a": 4.008, "c": 20.323}, "sites": [["Th", "6c", 0, 0, 0.2387], ["N", "6c", 0, 0, 0.1223], ["F", "6c", 0, 0, 0.3681]], "relaxed_in": "r²SCAN", "starting_structure": "a calculated one from the Materials Project"}, "values": {"gap_slope_with_pressure_meV_per_GPa": -0.8, "gap_slope_with_log_volume_eV": 0.11, "least_direct_gap_slope_with_log_volume_eV": 0.11, "hydrostatic_bulk_modulus_GPa": 146}, "ground_state": {"method": "r²SCAN", "program": "dft", "energy_above_hull_meV_per_atom": 0, "band_gap_eV": 2.58, "band_gap_with_spin_orbit_eV": 2.56, "magnetic_order": "none"}, "notes_on_the_results": {"notes": ["With 2% less and more volume (steps of 0.02 in ln V), and the shape and atoms relaxed, the pressure changes by +3.09 and −2.76 GPa, which is a bulk modulus of 146 GPa. Each 1% of volume changes a by 0.30% and c by 0.41%.", "The r²SCAN gap changes by −2 meV when squeezed and by +2 meV when stretched, so dE/d ln V is 0.11 eV and dE/dP is −0.8 meV per GPa.", "The gap stays direct, so the least direct gap has nearly the same slope.", "A slope of under 1 eV in the volume is within the method's error, so even its sign is unsure."]}, "run_times": {"this_property": ["r²SCAN relaxation in a fixed cell, 5 runs (6 atoms, 500 k-points, 4 steps): 13 to 17 s each on 4 vCPUs (AMD EPYC), summing to 77 s.", "r²SCAN single point with band energies, 3 runs (6 atoms, 108 k-points): from 6 s (bands at 50 k-points) to 8 s (bands at 43 k-points) on 4 vCPUs (AMD EPYC), summing to 20 s.", "Together these used 6.5 vCPU-minutes."]}}